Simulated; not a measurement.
{"material": "amorphous SiO₂/largely crystalline HfO₂ with an oxide layer of 75% La and 25% B", "family": "dipole layers between amorphous silica and largely crystalline hafnia", "design": {"dopant": "B", "codopant": "La", "share": 75}, "added_cations_1e14_per_cm2": {"B": 1.81, "La": 5.44}, "method": "Learned potentials made this structure. NEP89 quenched the two films, and PET-MAD relaxed them, and then, with every mass set to 25 u, melted the middle of the stack at 5000 K, held it at 3200 K for 4.5 ps, cooled it to 1400 K in 9 ps and then to 100 K, and relaxed it. r²SCAN at 500 eV (PAW, Γ point, dipole correction) then relaxed it for up to 12 steps, towards 0.12 eV/Å. Atoms tagged 0 stayed where the potentials put them, and those tagged 2 moved as one body. The undoped stacks' and crystalline oxides' values were calculated beforehand in the DFT code, with the same PAW files. A threshold shift is the vacuum step of a blank, which is the same stack with a layer of HfO₂, less this stack's.", "check_against_measurements": "This method missed its check: for six elements, differences between mean shifts were 0.32 V off, where 0.25 was allowed and predicting no change gives 0.44. That supports a large change's direction, and not its size. The other quantities are unchecked.", "limits": "There is no silicon channel, gate metal or fixed charge, and the layer was put at the interface by hand. The potentials have no explicit long-range electrostatics. PET-MAD's energies favour large dipoles more than r²SCAN's do, so it probably exaggerates differences between layers. The slab's free faces can set its gap. The melt's height is fixed by an assumed volume for each oxide, which the added thickness mostly repeats.", "note": "This is one small glass. Its step scatters from glass to glass by 0.6 to 1.2 V, depending on the layer, so only the mean of many is a prediction. A state's shares are as the DFT code divides it among the atoms, and another division would give other shares.", "zero_of_the_shifts": "The blank only adds HfO₂ to HfO₂, which should shift nothing, yet its vacuum step lies 0.26 ± 0.05 V from that of the stack with no layer, for an unknown cause. So the zero of these shifts is unsure by about that much, and those from the blank were mostly more negative than the measured ones.", "threshold_shift_of_all_cells_V": {"mean": -0.609, "standard_error": 0.068, "cells": 127, "mean_from_the_stack_with_no_layer": -0.345}, "r2SCAN": {"vacuum_step_hafnia_less_silica_eV": -1.248, "slab_gap_eV": 4.13, "highest_filled_state_shares": {"Si": 0.0, "O": 0.94, "Hf": 0.06, "B": 0.0, "La": 0.0}, "lowest_empty_state_shares": {"Si": 0.03, "O": 0.48, "Hf": 0.18, "B": 0.01, "La": 0.31}, "threshold_shift_V": -1.154, "largest_force_left_eV_per_angstrom": 0.115, "dopants": {"B": {"effective_coordination_number": 2.96, "oxygen_bond_angstrom": 1.38, "share_of_its_oxygens_on_Si": 0.0, "share_of_its_oxygens_on_Hf": 0.33}, "La": {"effective_coordination_number": 5.65, "oxygen_bond_angstrom": 2.435, "share_of_its_oxygens_on_Si": 0.44, "share_of_its_oxygens_on_Hf": 0.56}}, "Si_O_Si_bridges": 42, "oxygens_on_one_Si": 12, "O_O_bonds": 0}, "structure_from_the_learned_potentials": {"cell_angstrom": [10.5, 10.5, 29.0], "elements": "Si O O O O O Si Si Si O O Si O O O O Si O Si O O Si Si O O O Si O O Si O O Si Si O Si O Si O O Si Si Si O O O O O Si O O O O O O O O O Si O O O Si O Si O Si O O O Si O Hf Hf Hf O O O O O O O O O O O O Hf Hf Hf O O Hf Hf Hf O Hf Hf O Hf Hf O O O O O Hf O O O Hf Hf O Hf O O O Hf O Hf O O O O O O O O Hf O O O O O O Hf Hf Hf O Hf O O O O O B La O La La La O O La O O O O B O O O La O", "tags": "11100010111010010101100000010100011110001100100101010010101101101001010122221122211221111112112221212121112211112111221221111222221221212221112211111111111111111111", "positions_angstrom": [[9.178, 5.738, 11.17], [8.951, 5.13, 9.704], [4.688, 10.318, 9.934], [1.648, 9.165, 5.483], [3.771, 7.743, 5.105], [7.476, 1.032, 5.746], [4.396, 3.759, 16.868], [8.667, 5.42, 8.159], [6.423, 5.189, 11.629], [7.991, 5.132, 12.176], [6.366, 4.058, 10.475], [5.131, 8.196, 5.892], [0.536, 0.389, 12.718], [7.151, 5.95, 8.04], [3.136, 3.356, 7.049], [5.204, 4.916, 12.682], [9.757, 3.975, 6.137], [0.208, 5.28, 11.494], [4.71, 3.02, 7.021], [4.553, 2.277, 11.042], [1.638, 4.248, 9.302], [0.182, 9.459, 6.099], [2.316, 7.725, 5.802], [6.136, 0.165, 7.769], [9.752, 8.157, 5.762], [8.655, 4.036, 7.326], [6.038, 0.501, 6.209], [2.419, 0.667, 10.886], [9.465, 2.635, 5.332], [1.357, 4.219, 10.911], [4.958, 1.707, 6.083], [1.26, 6.576, 5.382], [10.224, 6.617, 5.947], [4.004, 0.753, 11.092], [2.859, 4.658, 19.61], [5.764, 2.647, 10.01], [7.46, 2.107, 17.761], [5.891, 5.716, 7.051], [1.317, 1.88, 8.35], [0.708, 3.971, 6.854], [6.23, 10.426, 9.367], [3.531, 4.815, 12.98], [0.189, 0.71, 8.509], [9.818, 6.382, 7.518], [9.02, 0.295, 15.461], [0.458, 9.828, 7.675], [9.933, 0.17, 5.384], [6.778, 1.359, 9.988], [9.016, 1.282, 6.1], [0.859, 2.732, 11.396], [6.062, 6.858, 5.877], [10.464, 0.536, 10.106], [9.345, 1.273, 7.72], [4.539, 5.926, 7.942], [3.615, 7.586, 9.799], [2.402, 7.455, 7.412], [8.858, 7.352, 11.13], [9.585, 5.311, 5.209], [0.917, 1.101, 11.311], [3.19, 6.357, 13.458], [4.741, 8.423, 7.463], [2.264, 8.837, 13.168], [1.32, 10.007, 13.895], [5.104, 2.772, 8.565], [7.371, 8.06, 11.245], [5.697, 9.625, 5.386], [1.774, 3.389, 7.919], [2.159, 0.568, 14.798], [5.662, 4.224, 6.451], [6.286, 6.751, 11.081], [3.788, 7.325, 8.219], [7.035, 9.133, 10.013], [4.45, 4.532, 23.455], [7.95, 9.784, 23.473], [6.2, 1.867, 22.358], [7.95, 0.752, 22.08], [6.268, 7.52, 16.524], [4.424, 7.14, 18.338], [6.202, 8.49, 23.842], [4.451, 3.279, 21.87], [7.954, 8.534, 21.888], [0.435, 8.903, 14.736], [1.313, 2.243, 18.045], [6.198, 5.679, 23.887], [6.197, 0.433, 23.894], [2.776, 9.958, 20.154], [6.219, 2.243, 20.252], [2.474, 6.188, 18.301], [6.415, 6.308, 18.413], [4.594, 3.485, 19.868], [8.11, 4.87, 18.028], [4.45, 0.751, 22.073], [1.672, 7.262, 14.617], [0.948, 3.48, 19.664], [4.45, 9.786, 23.47], [0.95, 0.753, 22.074], [0.95, 4.533, 23.46], [9.692, 6.122, 18.762], [4.452, 8.531, 21.886], [4.47, 8.393, 16.55], [7.948, 4.532, 23.458], [3.001, 3.654, 13.939], [2.7, 0.436, 23.891], [8.116, 7.462, 18.398], [2.608, 7.358, 20.132], [9.662, 4.636, 20.093], [2.702, 7.122, 22.367], [9.696, 3.24, 23.833], [9.666, 2.188, 19.933], [7.639, 1.981, 14.439], [4.452, 8.751, 19.822], [0.938, 8.793, 19.77], [9.703, 8.492, 23.843], [7.816, 8.995, 19.771], [0.594, 5.694, 14.93], [4.1, 9.824, 17.909], [7.951, 6.007, 22.075], [9.699, 1.87, 22.362], [7.686, 10.222, 17.974], [9.702, 7.123, 22.368], [2.702, 5.68, 23.888], [3.056, 4.651, 16.783], [0.805, 7.377, 18.256], [9.822, 7.356, 20.328], [2.733, 2.144, 20.233], [2.701, 3.24, 23.826], [0.945, 3.28, 21.876], [9.701, 0.435, 23.895], [2.7, 1.869, 22.356], [7.95, 3.28, 21.873], [0.748, 4.872, 18.082], [9.7, 5.68, 23.888], [0.952, 6.005, 22.074], [6.221, 7.382, 20.185], [0.95, 8.53, 21.886], [7.909, 3.38, 19.686], [0.95, 9.787, 23.469], [6.201, 7.122, 22.366], [6.199, 3.238, 23.827], [2.781, 0.807, 18.638], [4.19, 2.557, 18.011], [6.189, 4.732, 19.81], [4.451, 6.005, 22.069], [2.7, 8.492, 23.84], [7.024, 8.659, 12.685], [8.76, 1.581, 15.096], [4.449, 1.061, 14.587], [2.776, 4.665, 11.535], [7.337, 9.214, 15.061], [9.866, 0.773, 17.787], [1.222, 3.665, 15.621], [5.573, 4.767, 17.31], [6.044, 9.882, 19.98], [4.133, 8.167, 11.914], [9.551, 2.594, 15.717], [4.919, 9.228, 14.826], [5.066, 3.1, 15.566], [9.67, 9.843, 19.742], [7.001, 0.789, 17.409], [1.284, 10.091, 18.143], [2.757, 7.372, 16.279], [6.184, 0.515, 16.362], [7.362, 3.77, 15.892], [4.43, 0.068, 12.467]]}, "structure_after_r2SCAN": {"cell_angstrom": [10.5, 10.5, 29.0], "elements": "Si O O O O O Si Si Si O O Si O O O O Si O Si O O Si Si O O O Si O O Si O O Si Si O Si O Si O O Si Si Si O O O O O Si O O O O O O O O O Si O O O Si O Si O Si O O O Si O Hf Hf Hf O O O O O O O O O O O O Hf Hf Hf O O Hf Hf Hf O Hf Hf O Hf Hf O O O O O Hf O O O Hf Hf O Hf O O O Hf O Hf O O O O O O O O Hf O O O O O O Hf Hf Hf O Hf O O O O O B La O La La La O O La O O O O B O O O La O", "tags": "11100010111010010101100000010100011110001100100101010010101101101001010122221122211221111112112221212121112211112111221221111222221221212221112211111111111111111111", "positions_angstrom": [[9.321, 5.774, 11.108], [9.026, 5.111, 9.682], [4.865, 10.312, 9.992], [1.648, 9.165, 5.483], [3.771, 7.743, 5.105], [7.476, 1.032, 5.746], [4.85, 3.772, 16.338], [8.667, 5.42, 8.159], [6.578, 5.258, 11.463], [8.108, 5.221, 12.127], [6.536, 4.084, 10.358], [5.131, 8.196, 5.892], [0.75, 0.411, 12.641], [7.151, 5.95, 8.04], [3.136, 3.356, 7.049], [5.345, 5.041, 12.494], [9.757, 3.975, 6.137], [0.337, 5.323, 11.457], [4.71, 3.02, 7.021], [4.744, 2.296, 11.049], [1.644, 4.29, 9.252], [0.182, 9.459, 6.099], [2.316, 7.725, 5.802], [6.136, 0.165, 7.769], [9.752, 8.157, 5.762], [8.655, 4.036, 7.326], [6.038, 0.501, 6.209], [2.528, 0.816, 10.683], [9.465, 2.635, 5.332], [1.448, 4.238, 10.86], [4.958, 1.707, 6.083], [1.26, 6.576, 5.382], [10.224, 6.617, 5.947], [4.089, 0.814, 11.032], [3.301, 4.591, 19.157], [5.891, 2.673, 9.954], [7.914, 2.085, 17.32], [5.891, 5.716, 7.051], [1.317, 1.88, 8.35], [0.708, 3.971, 6.854], [6.363, 10.46, 9.337], [3.697, 4.826, 12.794], [0.189, 0.71, 8.509], [9.818, 6.382, 7.518], [9.379, 0.356, 14.938], [0.458, 9.828, 7.675], [9.933, 0.17, 5.384], [6.922, 1.404, 9.904], [9.016, 1.282, 6.1], [0.918, 2.771, 11.357], [6.062, 6.858, 5.877], [10.513, 0.537, 10.106], [9.345, 1.273, 7.72], [4.539, 5.926, 7.942], [3.669, 7.606, 9.796], [2.402, 7.455, 7.412], [9.054, 7.39, 10.987], [9.585, 5.311, 5.209], [1.036, 1.145, 11.232], [3.286, 6.339, 13.279], [4.741, 8.423, 7.463], [2.402, 8.836, 13.081], [1.482, 10.011, 13.824], [5.104, 2.772, 8.565], [7.564, 8.094, 11.034], [5.697, 9.625, 5.386], [1.774, 3.389, 7.919], [2.326, 0.54, 14.764], [5.662, 4.224, 6.451], [6.487, 6.795, 10.866], [3.788, 7.325, 8.219], [7.254, 9.167, 9.816], [4.888, 4.486, 22.941], [8.389, 9.739, 22.959], [6.638, 1.822, 21.844], [8.388, 0.707, 21.566], [6.664, 7.42, 16.054], [4.864, 7.072, 17.899], [6.64, 8.444, 23.328], [4.89, 3.233, 21.356], [8.392, 8.488, 21.373], [0.567, 8.891, 14.634], [1.738, 2.205, 17.551], [6.636, 5.634, 23.373], [6.635, 0.388, 23.38], [3.237, 9.913, 19.642], [6.647, 2.187, 19.74], [2.91, 6.142, 17.882], [6.868, 6.265, 17.921], [5.03, 3.411, 19.352], [8.553, 4.834, 17.528], [4.888, 0.706, 21.559], [1.786, 7.244, 14.443], [1.374, 3.419, 19.19], [4.888, 9.74, 22.956], [1.388, 0.707, 21.559], [1.388, 4.488, 22.946], [10.119, 6.076, 18.27], [4.891, 8.486, 21.372], [4.834, 8.243, 16.094], [8.387, 4.486, 22.944], [3.247, 3.608, 13.72], [3.138, 0.39, 23.377], [8.566, 7.431, 17.863], [3.035, 7.319, 19.65], [10.089, 4.596, 19.603], [3.14, 7.076, 21.853], [10.135, 3.194, 23.319], [10.111, 2.142, 19.421], [8.114, 2.121, 13.881], [4.91, 8.722, 19.328], [1.36, 8.754, 19.271], [10.141, 8.447, 23.329], [8.275, 8.941, 19.258], [0.686, 5.705, 14.777], [4.524, 9.78, 17.346], [8.389, 5.962, 21.561], [10.138, 1.825, 21.848], [8.12, 10.181, 17.445], [10.14, 7.077, 21.854], [3.14, 5.635, 23.374], [3.527, 4.683, 16.343], [1.22, 7.326, 17.787], [10.214, 7.338, 19.821], [3.18, 2.077, 19.714], [3.14, 3.195, 23.311], [1.384, 3.234, 21.362], [10.14, 0.39, 23.38], [3.138, 1.823, 21.842], [8.388, 3.234, 21.359], [1.201, 4.82, 17.643], [10.138, 5.635, 23.374], [1.39, 5.959, 21.56], [6.686, 7.341, 19.682], [1.389, 8.485, 21.372], [8.336, 3.321, 19.158], [1.388, 9.741, 22.955], [6.639, 7.077, 21.852], [6.637, 3.192, 23.313], [3.2, 0.739, 18.122], [4.612, 2.517, 17.428], [6.608, 4.671, 19.291], [4.89, 5.959, 21.555], [3.138, 8.447, 23.326], [7.207, 8.724, 12.446], [9.159, 1.648, 14.592], [4.671, 1.001, 14.505], [2.913, 4.64, 11.377], [7.761, 9.188, 14.74], [10.3, 0.725, 17.266], [1.543, 3.647, 15.373], [6.046, 4.734, 16.801], [6.493, 9.838, 19.456], [4.332, 8.215, 11.888], [9.942, 2.606, 15.298], [5.263, 9.146, 14.428], [5.508, 3.143, 15.011], [10.104, 9.813, 19.231], [7.451, 0.801, 16.945], [1.71, 10.033, 17.668], [3.072, 7.32, 15.942], [6.63, 0.57, 15.886], [7.809, 3.863, 15.313], [4.353, 0.117, 12.428]]}, "run_times": ["melt and quench of 2 cells with the learned potential PET-MAD, 64 runs (164 atoms): 2,073 to 5,187 s each on 4 vCPUs (AMD EPYC, Intel Xeon).", "r²SCAN relaxation, 127 runs (164 atoms): 141 to 1,256 s each on 16 vCPUs (AMD EPYC, Intel Xeon).", "HSE06 single point, 4 runs (164 atoms): 614 to 1,033 s each on 16 vCPUs (Intel Xeon)."]}